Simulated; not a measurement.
{"formula": "ZrTaC", "space_group": "P3m1", "property": "electric field gradients and quadrupole couplings", "method": {"name": "r²SCAN", "program": "dft", "known_error": "In our tests on 74 crystals, none a known magnet or with a U, 83 quadrupole couplings lay typically 10% from the measured ones, but small ones can be far off, and in four salts with nearly degenerate d orbitals Fe's Mössbauer splittings were mostly 1.6 to 3 times too large."}, "notes": ["The gradients are for atoms at rest. Vzz is the tensor's principal value of largest size. A coupling is the size of eQVzz/h, for the isotope's tabulated quadrupole moment Q (Stone, IAEA, INDC(NDS)-0833, 2021).", "Spin–orbit coupling is left out, which can move the gradients at and beside Ta. In our tests it moved some heavy elements' by next to nothing, and Bi's in Bi₂Se₃ by over half.", "The gradients are those of the magnetic state, whose order, uneven filling of the orbitals or slight distortion can give a site a gradient or an asymmetry that the structure's symmetry forbids. Where it makes a site's atoms differ, the largest is given. An NQR line leaves out the hyperfine field of that order, which would split it."], "caution": "Some of these results are doubtful; see the notes after them.", "structure": {"cell": {"a": 3.197, "c": 5.188}, "sites": [["Zr", "1a", 0, 0, 0], ["Ta", "1b", "1/3", "2/3", 0.4936], ["C", "1c", "2/3", "1/3", 0.266]], "relaxed_in": "r²SCAN", "starting_structure": "a calculated one from the Alexandria database"}, "values": {"sites": {"Zr": {"Vzz_1e21_V_per_m2": -2.95, "asymmetry": 0.0, "isotope": "91Zr", "quadrupole_coupling_size_MHz": 12.5, "highest_NQR_line_MHz": 3.76}, "Ta": {"Vzz_1e21_V_per_m2": 0.31, "asymmetry": 0.0, "Vzz_axis": "along c", "isotope": "181Ta", "quadrupole_coupling_size_MHz": 24.1, "highest_NQR_line_MHz": 5.17}, "C": {"Vzz_1e21_V_per_m2": 0.08, "asymmetry": 0.0}}}, "ground_state": {"method": "r²SCAN", "program": "dft", "energy_above_hull_meV_per_atom": 93, "magnetic_order": "ferromagnetic", "kind_of_order_is_decided_in_this_method": false}, "notes_on_the_results": {"notes": ["By Löwdin's projections, Ta's d orbitals hold 3.84 electrons, and dxy + dx²−y² − (dxz + dyz)/2 − dz² is −0.05, with z along the axis of Vzz. These counts move charge from anions to cations, so they compare only between sites with like neighbours, and to about 0.03 electron. A positive imbalance makes Vzz more positive, but uneven p orbitals, which aren't counted, often outweigh it.", "At Zr and C, a coarser mesh of k-points may change the gradient by up to a quarter, or by 0.04 × 10²¹ V/m² where it is small.", "The remaining notes are on the crystal's structure and ground state.", "The magnetic order is undecided, since a rougher run with opposed spins, which are slight within the atomic spheres, ended near or below parallel spins and wasn't followed up. DFT often gives a metal weak moments that the real one lacks, so this one's may not be real."]}, "run_times": {"this_property": ["r²SCAN single point with electric field gradients, 2 runs (3 atoms, spin-polarised): 35 s (10,800 k-points) and 96 s (26,400 k-points) on 16 vCPUs (AMD EPYC).", "r²SCAN single point (3 atoms, 5,616 k-points, spin-polarised): 91 s on 4 vCPUs (AMD EPYC).", "Together these used 41 vCPU-minutes."]}}